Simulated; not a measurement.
{"formula": "Sr4SnS5", "space_group": "I4", "property": "relaxed structure and formation energy", "method": {"name": "r²SCAN+rVV10", "program": "dft", "known_error": "On compounds with a large volume per atom in our tests, it missed measured formation enthalpies by 0.06 eV per atom and volumes by 1.7% on average. Its competing phases and elements may have used one too. Put on one zero, their energies agreed within 0.13 meV per atom in nine of ten, but about one magnetic run in fifty ended in another state."}, "notes": ["A learned potential took the relaxation's first steps, and DFT finished it. No distortion of lower symmetry was looked for, except any that an order of spins or orbitals brings, so the crystal may be unstable against one.", "The values with spin–orbit coupling rest on a further run, with no atom moved. All the others leave it out.", "The hull is built from a list of measured and predicted phases of these elements, in the same method. Most of those were relaxed by a learned potential and then loosely by DFT, which in a few left the potential's cell as it was.", "A label such as S1 counts that element's sites, in the structure's order.", "The formation energy is relative to fcc Sr (ferromagnetic in r²SCAN+rVV10, unlike the real metal; the moments lower that metal by about 8 meV per Sr atom), grey Sn and orthorhombic S₈.", "Our list of phases has no other structure of this formula, so none was compared.", "The gap in r²SCAN+rVV10 is typically 20 to 30% too narrow, by our tests."], "structure": {"cell": {"a": 9.461, "c": 6.015}, "sites": [["Sr", "8c", 0.1014, 0.2993, 0], ["Sn", "2a", 0, 0, 0.4887], ["S", "2a", 0, 0, 0.0578], ["S", "8c", 0.0999, 0.3, 0.4983]], "relaxed_in": "r²SCAN+rVV10", "before_relaxation": {"source": "a calculated one from the Alexandria database", "space_group": "I4", "cell": {"a": 9.543, "c": 6.054}, "sites": [["Sr", "8c", 0.1017, 0.2994, 0], ["Sn", "2a", 0, 0, 0.484], ["S", "2a", 0, 0, 0.045], ["S", "8c", 0.0999, 0.2999, 0.4984]]}}, "values": {"formation_energy_eV_per_atom": -2.074, "energy_above_hull_meV_per_atom": 24, "cohesive_energy_eV_per_atom": 4.74, "band_gap_eV": 2.13, "gap_is_direct": false, "least_direct_gap_eV": 2.49, "density_g_per_cm3": 3.88, "volume_Å3_per_atom": 26.92, "magnetic_order": "none", "formation_energy_with_spin_orbit_eV_per_atom": -2.072, "band_gap_with_spin_orbit_eV": 2.13, "least_direct_gap_with_spin_orbit_eV": 2.44, "dimensions_of_bonding": 3, "is_polar": true, "nearest_neighbours_Å": {"Sn–S": 2.59, "Sr–S": 2.98}, "neighbours": {"Sr": "6 S at 2.98 to 3.02 Å [SrS₆ octahedron, angles 83 to 97°]", "Sn": "5 S (1 at 2.59 and 4 at 2.99 Å) [SnS₅ square pyramid; 1 more S at 3.42 Å]", "S1": "1 Sn at 2.59 Å and 4 Sr at 3.01 Å", "S2": "5 Sr at 2.98 to 3.02 Å and 1 Sn at 2.99 Å"}, "lowest_mixture_of_other_formulas": [{"formula": "SrS", "space_group": "Fm-3m", "share_of_atoms": 0.6, "formation_energy_eV_per_atom": -2.489, "structure_is_from": "the Materials Project"}, {"formula": "SrSnS2", "space_group": "P2_1/c", "share_of_atoms": 0.4, "formation_energy_eV_per_atom": -1.512, "structure_is_by_analogy": true}], "energy_above_that_mixture_meV_per_atom": 24}, "notes_on_the_results": {"notes": ["Through its 6 S, Sr shares edges with 9 Sr and 2 Sn, and corners with 5 Sr (Sr–S–Sr 167 to 180°) and 2 Sn. Through its 5 S, Sn shares edges with 8 Sr, and corners with 8 Sr.", "The relaxed crystal is itself among the listed phases, one from Alexandria.", "No moments survive from a start with parallel spins.", "The band gap is indirect, from the zone-boundary point k = (0.5, 0.5, 0.5) to the zone-boundary point k = (1, 0, 0). The least direct gap lies at the zone-boundary point k = (0.5, 0, 0.5). Here k is in the reciprocal axes of the conventional cell."]}, "run_times": {"relaxation_and_ground_state": ["The learned potential PET-MAD, first guess at the structure, which DFT may not use (10 atoms): 17 s on 4 vCPUs (AMD EPYC).", "r²SCAN+rVV10 single point, 3 runs (10 atoms): from 10 s (32 k-points) to 19 s (160 k-points) on 4 vCPUs (AMD EPYC), summing to 41 s.", "r²SCAN+rVV10 relaxation (10 atoms, 32 k-points, 7 steps): 19 s on 4 vCPUs (AMD EPYC).", "r²SCAN+rVV10 single point with band energies, 2 runs (10 atoms, 32 k-points): 16 s (bands at 39 k-points) and 23 s (bands at 46 k-points) on 4 vCPUs (AMD EPYC).", "r²SCAN+rVV10+SOC single point with band energies (10 atoms, 32 k-points, bands at 10 k-points): 12 s on 16 vCPUs (AMD EPYC).", "Together these used 11 vCPU-minutes."]}}